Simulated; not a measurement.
{"formula": "LaNiGeN", "space_group": "P4/nmm", "property": "magnetic moments under pressure", "method": {"name": "r²SCAN, from cells of slightly less and more volume with the shape and atoms relaxed, at 0 K", "program": "dft", "known_error": "In our tests of r²SCAN on three strongly magnetic metals, the net moment's fall with pressure was within 12% of the measured one in two of them, but three times too small in YFe₂, and in 29 crystals whose d ln m/d ln V was 1 or more, another meta-GGA found no magnetic order in half, and typically differed by a factor of two in the rest."}, "caution": "The crystal's structure or ground state is in some doubt; see the notes after the results.", "values": {"log_moment_slope_with_log_volume": 1.04, "hydrostatic_bulk_modulus_GPa": 135}, "structure": {"origin_choice": 2, "cell": {"a": 3.848, "c": 8.658}, "sites": [["La", "2c", 0.25, 0.25, 0.3458], ["Ni", "2a", 0.75, 0.25, 0], ["Ge", "2c", 0.25, 0.25, 0.8482], ["N", "2c", 0.25, 0.25, 0.626]], "relaxed_in": "r²SCAN", "starting_structure": "a calculated one, made by putting other elements into a structure from the Materials Project or the Crystallography Open Database and relaxing it with the learned potential PET-OMat"}, "ground_state": {"method": "r²SCAN", "program": "dft", "energy_above_hull_meV_per_atom": 0, "magnetic_order": "antiferromagnetic", "kind_of_order_is_decided_in_this_method": false}, "notes_on_the_results": {"notes": ["With 2% less and more volume (steps of 0.02 in ln V), and the shape and atoms relaxed, in the same magnetic order, the pressure changes by +2.82 and −2.57 GPa, which is a bulk modulus of 135 GPa. Each 1% of volume changes a by 0.39% and c by 0.23%.", "The integral of the spin density's size, which is 0.11 μB per atom, changes by −2.01% when squeezed and by +2.17% when stretched, so d ln m/d ln V is 1.04.", "The remaining notes are on the crystal's structure and ground state.", "The magnetic order is undecided, since the lowest states are too close to rank with confidence. DFT often gives a metal weak moments that the real one lacks, so this one's may not be real."]}, "run_times": {"this_property": ["r²SCAN relaxation in a fixed cell, 5 runs (16 atoms, 324 k-points, spin-polarised): from 22 s (2 steps) to 34 s (4 steps) on 16 vCPUs (AMD EPYC), summing to 2.2 min."]}}